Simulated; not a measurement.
{"formula": "ErAuSn", "space_group": "F-43m", "property": "piezoelectric response", "method": {"name": "r²SCAN, from the Berry phases and stresses of strained cells, the Born charges and the vibrations at Γ, at 0 K", "program": "our DFT code", "known_error": "In our tests of r²SCAN on three crystals like wurtzite, d₃₃ was 2 to 20% from the measured one, and a soft crystal's coefficients, or those whose electrons' and atoms' parts largely cancel, can be much further off; none of those tests used our PAW files with 4f in the core."}, "notes": ["The coefficients are the independent ones of one domain, in Voigt's notation, with x along a and y in the plane of a and b. e is for a held strain, and d for a free crystal. Both change sign in the inverted crystal.", "The remaining notes are on the crystal's structure and ground state.", "Er is calculated as trivalent, with its 4f electrons held in the core, so their moment and levels are left out. Its PAW file is pslibrary's, regenerated with an added f projector that was set by agreement with VASP.", "In an intermetallic compound, boride, carbide or silicide of a transition metal, the gap in r²SCAN can be too wide as well as too narrow.", "With spin–orbit coupling a gap in r²SCAN is usually too narrow, so it needn't be nearer the real one than the gap without.", "The ground state's values with spin–orbit coupling are our DFT code's without it, plus the changes that VASP finds in r²SCAN, since our DFT code can't add it with our PAW files that hold 4f electrons in the core."], "caution": "Some of these results are doubtful; see the notes after them.", "structure": {"cell": {"a": 6.639}, "sites": [["Er", "4a", 0, 0, 0], ["Au", "4c", 0.25, 0.25, 0.25], ["Sn", "4b", 0.5, 0.5, 0.5]], "relaxed_in": "r²SCAN", "starting_structure": "a measured one from the Crystallography Open Database"}, "values": {"largest_longitudinal_e_C_per_m2": 0.45, "largest_longitudinal_d_pC_per_N": 4.1, "largest_shear_d_pC_per_N": 7.1, "size_of_hydrostatic_d_pC_per_N": 0.0, "largest_longitudinal_g_mV_m_per_N": 22.3, "largest_thickness_coupling_k2_percent": 0.7, "largest_shear_thickness_coupling_k2_percent": 1.5, "largest_clamped_film_e31f_C_per_m2": 0.4, "largest_harvesting_figure_GPa": 0.88, "e_C_per_m2": {"e14": 0.39}, "d_pC_per_N": {"d14": 7.1}, "elastic_constants_GPa": {"C11": 150, "C12": 66.2, "C44": 54.8}}, "ground_state": {"method": "r²SCAN", "program": "our DFT code", "energy_above_hull_meV_per_atom": 0, "magnetic_order_without_4f_moments": "none"}, "notes_on_the_results": {"notes": ["Those differ slightly, which adds to the error of any difference between the runs, and can by itself fail a check.", "The longitudinal e is largest in size along [111], at +0.45 C/m². Of that, +0.12 comes from the electrons with the atoms held, and +0.33 from the atoms' shifts, which follow the vibration at 131 cm⁻¹ (51% Er and 48% Au, by kinetic energy).", "A plate's most nearly longitudinal thickness vibration has a coupling k² of up to 0.7%, with the plate's normal along [111]. Along it, the static permittivity with the cell held is 20.3, and the stiffness against stretching is 167 GPa. A shear thickness vibration's k² is up to 1.5%, with the normal along [110]. Its motion is along (x, y, z) = (0.00, 0.00, 1.00), with an e of 0.39 C/m² in size and a stiffness at zero field of 54.8 GPa. The static permittivity along that normal is 20.3.", "In a film that its substrate holds in the plane, the transverse coefficient e₃₁,f, which is the charge on its faces for a stretch in the plane, is up to 0.40 C/m² in size, with the film's normal along (x, y, z) = (0.47, 0.47, 0.74). With that normal, e₃₁,f is −0.40 C/m² for a stretch along (x, y, z) = (0.71, −0.71, 0.00), against −0.23 for one across that. Of the −0.40, −0.11 comes from the electrons with the atoms held, and −0.29 from the atoms' shifts, which follow the vibration at 131 cm⁻¹ (51% Er and 48% Au, by kinetic energy). The harvesting figure e₃₁,f²/ε is up to 0.88 GPa, with the normal along (x, y, z) = (0.48, 0.48, 0.74), where the film's relative permittivity is 20.5.", "In size, the largest longitudinal d is 4.1 pC/N, along [111]. The largest voltage coefficient g of a plate with electrodes on its faces, which is d over the free crystal's permittivity, both along its normal, is 22.3 mV m/N, along [111]. The largest shear coefficient of any cut is 7.1 pC/N in size, with the field along [001], and the shear in the plane normal to the field. The crystal isn't polar, so an equal pressure on all sides gives no polarisation.", "A run warned that its k-mesh is coarse for the Berry phase, since the states at two neighbouring points overlap by only 0.69. So e and the figures that follow from it may be off, by an amount that we haven't tested.", "Spin–orbit coupling closes the gap in r²SCAN, so these values, which leave it out, may be far off."]}, "run_times": {"this_property": ["Our DFT code, r²SCAN DFPT Γ-point phonons, permittivity and Born charges with their ground state (3 atoms, 7×7×7 k-mesh, 10×10×10 non-uniform k-mesh for the field's response in a reduced basis): 67 s on 4 vCPUs (AMD EPYC).", "Our DFT code, r²SCAN single point with Berry-phase polarisation (3 atoms, 7×7×7 k-mesh): 6 s on 4 vCPUs (AMD EPYC).", "Our DFT code, r²SCAN single point with Berry-phase polarisation, 2 runs (3 atoms, 7×7×7 k-mesh): 15 to 16 s each on 4 vCPUs (AMD EPYC).", "Together these used 6.9 vCPU-minutes."]}}